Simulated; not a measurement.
{"formula": "MgMoO4", "space_group": "P2/c", "property": "surface energy and band edges", "of": {"face": "(0 0 1)", "termination": "O, with O at 0.19 Å and MgMo at 0.93 Å beneath it as cut"}, "method": {"name": "r²SCAN on a slab, with HSE06 for the band edges that are marked so", "program": "dft", "known_error": "In our tests on ten faces, ionisation energies were on average 0.4 eV off in HSE06 and 0.8 in r²SCAN, and up to 1.1 and 1.7 too low (MgO), and seven faces' affinities 0.3 and 0.4 eV off on average, and up to 0.9 and 1.2; the surface energy is untested."}, "notes": ["The cut breaks 7.5 Mg–O (2.07 Å) and 7.5 Mo–O (1.88 Å) bonds per nm², for the two new faces together.", "The slab is bare and stoichiometric. A learned potential (PET-OMat) chose its cut and starting positions, from which r²SCAN relaxed it, with its middle held. A reconstruction may have been missed.", "The remaining notes are on the crystal's structure and ground state.", "The gap in r²SCAN is typically 20 to 30% too narrow, by our tests."], "caution": "Some of these results are doubtful; see the notes after them.", "values": {"surface_energy_J_per_m2": 1.04, "ionisation_energy_eV": 8.16, "electron_affinity_eV": 5.25, "ionisation_energy_hse06_eV": 8.96, "electron_affinity_hse06_eV": 5.01, "gap_at_face_eV": 2.91, "tensile_surface_stress_averaged_over_directions_N_per_m": 0.0, "outer_atoms_move_out_from_slab_middle_A": {"O": 0.2}}, "structure": {"cell": {"a": 4.69, "b": 5.701, "c": 4.884, "beta": 89.97}, "sites": [["Mg", "2e", 0, 0.1768, 0.25], ["Mo", "2f", 0.5, 0.6895, 0.25], ["O", "4g", 0.2438, 0.1217, 0.5975], ["O", "4g", 0.2836, 0.3932, 0.0592]], "relaxed_in": "r²SCAN", "starting_structure": "a calculated one from the Materials Cloud three-dimensional crystals database, as copied in the data set Massive Atomic Diversity", "slab": {"atoms": 60, "thickness_A": 24.4, "surface_cell": {"a": 4.69, "b": 5.7, "gamma": 90.0}}}, "ground_state": {"method": "r²SCAN", "program": "dft", "energy_above_hull_meV_per_atom": 6, "magnetic_order": "none"}, "notes_on_the_results": {"notes": ["Relaxing moves O atoms by up to 1.1 Å, so the values are of a face that has rearranged, and may no longer end as it was cut.", "The surface stress isn't converged with thickness: a thinner slab gives -0.2 N/m.", "Another cut of this face gives 0.97 J/m².", "The remaining notes are on the crystal's structure and ground state.", "The crystal lies 6 meV per atom above another structure of this formula, a measured one (COD 2300504) in space group C2/m."]}, "run_times": {"this_property": ["The learned potential PET-OMat, first guess at the structure, which DFT may not use (12 atoms): 6 s on 4 vCPUs (AMD EPYC).", "The learned potential PET-OMat, screening and relaxations of candidate slabs, 3 runs (at most 128 atoms): from 77 s (1 face) to 6.8 min (14 faces) on 16 vCPUs (AMD EPYC), summing to 9.9 min.", "r²SCAN relaxation in a fixed cell, 8 runs (cell with vacuum): from 22 s (24 atoms, 16 k-points, 4 steps) to 17 min (120 atoms, 8 k-points, 9 steps) on 16 vCPUs (AMD EPYC), summing to 35 min.", "r²SCAN single point, 7 runs: from 4 s (12 atoms, 100 k-points) to 29 s (24 atoms, 25 k-points, cell with vacuum) on 4 vCPUs, summing to 98 s.", "r²SCAN single point, 8 runs (cell with vacuum): from 16 s (36 atoms, 25 k-points) to 2.0 min (120 atoms, 10 k-points) on 16 vCPUs, summing to 5.5 min.", "r²SCAN single point with band energies, 4 runs (cell with vacuum): from 35 s (36 atoms, 25 k-points, bands at 38 k-points) to 7.2 min (120 atoms, 10 k-points, bands at 22 k-points) on 16 vCPUs (AMD EPYC), summing to 11 min.", "r²SCAN single point with band energies, 2 runs (12 atoms, bands at 1 k-point): 6 s (54 k-points) and 7 s (72 k-points) on 4 vCPUs.", "HSE06 single point with band energies (12 atoms, 72 k-points, bands at 5 k-points): 50 s on 16 vCPUs (AMD EPYC).", "HSE06 single point, 4 runs (cell with vacuum): from 53 s (24 atoms, 9 k-points) to 26 min (72 atoms, 3 k-points) on 16 vCPUs (AMD EPYC), summing to 38 min.", "Together these used 27 vCPU-hours.", "These runs were for 4 cuts of its faces together."]}}